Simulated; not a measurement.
{"formula": "IrPd4Al5", "space_group": "P4/mmm", "property": "relaxed structure and formation energy", "method": {"name": "r²SCAN", "program": "dft", "known_error": "On alloys and other crystals with few anions or none in our tests, it missed measured formation enthalpies by 0.05 eV per atom and volumes by 1.5% on average. Its competing phases and elements may have used any of our builds. Put on one zero, their energies agreed within 0.13 meV per atom in nine of ten, but about one magnetic run in fifty ended in another state."}, "notes": ["A learned potential took the relaxation's first steps, and DFT finished it. No distortion of lower symmetry was looked for, except any that an order of spins or orbitals brings, so the crystal may be unstable against one.", "The values with spin–orbit coupling rest on a further run, with no atom moved. All the others leave it out.", "The hull is built from a list of measured and predicted phases of these elements, in the same method. Most of those were relaxed by a learned potential and then loosely by DFT, which in a few left the potential's cell as it was.", "In our tests the cohesive energies of 22 transition metals missed by 0.4 eV per atom on average, and a compound carries its elements' errors in proportion.", "The states at the Fermi level are averaged over about 0.1 eV.", "A label such as Pd1 counts that element's sites, in the structure's order.", "The formation energy is relative to fcc Ir, fcc Pd (ferromagnetic in r²SCAN, unlike the real metal; the moments lower that metal by about 10 meV per Pd atom) and fcc Al.", "Our list of phases has no other structure of this formula, so none was compared."], "structure": {"cell": {"a": 2.993, "c": 15.667}, "sites": [["Ir", "1a", 0, 0, 0], ["Pd", "2g", 0, 0, 0.1981], ["Pd", "2g", 0, 0, 0.4001], ["Al", "1d", 0.5, 0.5, 0.5], ["Al", "2h", 0.5, 0.5, 0.0976], ["Al", "2h", 0.5, 0.5, 0.2994]], "relaxed_in": "r²SCAN", "before_relaxation": {"source": "a calculated one from the Alexandria database", "space_group": "P4/mmm", "cell": {"a": 3.031, "c": 15.643}, "sites": [["Ir", "1a", 0, 0, 0], ["Pd", "2g", 0, 0, 0.1989], ["Pd", "2g", 0, 0, 0.4001], ["Al", "1d", 0.5, 0.5, 0.5], ["Al", "2h", 0.5, 0.5, 0.0981], ["Al", "2h", 0.5, 0.5, 0.3004]]}}, "values": {"formation_energy_eV_per_atom": -0.914, "energy_above_hull_meV_per_atom": 34, "cohesive_energy_eV_per_atom": 5.06, "band_gap_eV": 0.0, "states_at_fermi_level_per_eV_per_atom": 0.27, "unenhanced_sommerfeld_coefficient_mJ_per_K2_per_mol_of_atoms": 0.64, "density_g_per_cm3": 8.91, "volume_Å3_per_atom": 14.03, "magnetic_order": "none", "formation_energy_with_spin_orbit_eV_per_atom": -0.905, "band_gap_with_spin_orbit_eV": 0.0, "states_at_fermi_level_with_spin_orbit_per_eV_per_atom": 0.27, "dimensions_of_bonding": 3, "is_polar": false, "nearest_neighbours_Å": {"Ir–Al": 2.61, "Pd–Al": 2.63}, "neighbours": {"Ir": "8 Al at 2.61 Å and 4 Ir at 2.99 Å", "Pd1": "8 Al (4 at 2.64 and 4 at 2.65 Å) and 4 Pd at 2.99 Å", "Pd2": "8 Al (4 at 2.63 and 4 at 2.64 Å) and 4 Pd at 2.99 Å", "Al1": "8 Pd at 2.63 Å and 4 Al at 2.99 Å", "Al2": "4 Ir at 2.61 Å, 4 Pd at 2.64 Å and 5 Al (4 at 2.99 and 1 at 3.06 Å)", "Al3": "8 Pd (4 at 2.64 and 4 at 2.65 Å) and 4 Al at 2.99 Å"}, "shortest_distances_of_other_pairs_Å": {"Ir–Pd": 3.1}, "lowest_mixture_of_other_formulas": [{"formula": "PdAl", "space_group": "P2_13", "share_of_atoms": 0.8, "formation_energy_eV_per_atom": -0.926, "structure_is_from": "the Materials Project"}, {"formula": "IrAl", "space_group": "Pm-3m", "share_of_atoms": 0.2, "formation_energy_eV_per_atom": -1.037, "structure_is_from": "the Materials Project"}], "energy_above_that_mixture_meV_per_atom": 34}, "notes_on_the_results": {"notes": ["No lower state came from starting with parallel spins."]}, "run_times": {"relaxation_and_ground_state": ["The learned potential PET-MAD, first guess at the structure, which DFT may not use (10 atoms): 14 s on 4 vCPUs (AMD EPYC).", "r²SCAN single point, 5 runs (10 atoms): from 8 s (288 k-points, light settings) to 20 s (676 k-points) on 4 vCPUs (AMD EPYC), summing to 66 s.", "r²SCAN relaxation (10 atoms, 324 k-points, 6 steps): 9 s on 16 vCPUs (AMD EPYC).", "r²SCAN single point with band energies (10 atoms, 324 k-points, bands at 169 k-points): 9 s on 16 vCPUs (AMD EPYC).", "r²SCAN single point with density of states (10 atoms, 162 k-points, 1,296-point k-mesh for the density of states): 20 s on 4 vCPUs (AMD EPYC).", "r²SCAN+SOC single point with density of states (10 atoms, 162 k-points, 1,296-point k-mesh for the density of states): 18 s on 16 vCPUs (AMD EPYC).", "Together these used 16 vCPU-minutes."]}}